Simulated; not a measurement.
{"formula": "ScHf2Ni4Ge4", "space_group": "Immm", "property": "orbital make-up of the electronic states", "method": {"name": "r²SCAN, with Löwdin's projections of the states", "program": "our DFT code", "known_error": "In our tests on 61 crystals, our DFT code and VASP agreed within 0.05 eV on a centre and 1 point on a share nine times in ten, but another choice of orbitals often changes a share by 10 to 60% of itself, and typically moves a centre by 0.1 eV, or by 0.3 for an early metal's d and 0.7 for a metal's p."}, "notes": ["Our DFT code projects the states on free atoms' orbitals, made orthogonal by Löwdin's method, and our own script averages over energy, so counts and shares are approximate.", "A shell's centre is the mean energy of the middle 80% of its filled states, over all its element's atoms, and its marks are the means around their 10% and 90% points. Its count includes its share of the bonds, so a formally empty shell has one too.", "Energies are from the Fermi level, and states are counted down to −12 eV, or −17 for Sc 3d, Hf 5d, Ge 4s and Ge 4p. A shell may have gaps between its marks, so its centre is a mean and needn't be a level. Weight in a distant band can pull a mark far out, and the centre too.", "Densities of states are of both spins, and are converged to about 5%, except beside narrow peaks and in dips. Those at the Fermi level are averaged over about 0.1 eV, so beside a steep edge they take in its tail.", "The rest of the states lies in shells that aren't named, such as most elements' outer s, or in no orbital, as between the atoms. Most metals' empty p shells aren't projected on, so their neighbours' counts and shares take in part of that weight.", "The d shell of Sc is wide enough to take in part of the neighbours' states, so its weight in the filled states and at the Fermi level can be too high.", "These states are calculated without spin–orbit coupling, which would split Hf 5d."], "values": {"filled_shells": {"Sc 3d": {"electrons_per_atom": 2.0, "centre_eV": -2.2, "lower_mark_eV": -6.6, "upper_mark_eV": -0.2}, "Hf 5d": {"electrons_per_atom": 3.1, "centre_eV": -3.03, "lower_mark_eV": -8.0, "upper_mark_eV": -0.7}, "Ni 3d": {"electrons_per_atom": 8.9, "centre_eV": -2.26, "lower_mark_eV": -3.9, "upper_mark_eV": -1.0}, "Ge 4s": {"electrons_per_atom": 1.4, "centre_eV": -9.56, "lower_mark_eV": -11.2, "upper_mark_eV": -5.4}, "Ge 4p": {"electrons_per_atom": 3.2, "centre_eV": -3.72, "lower_mark_eV": -6.4, "upper_mark_eV": -1.1}}, "states_at_the_fermi_level_per_eV_per_atom": 0.54, "mean_states_per_eV_per_atom_in_ranges_from_the_fermi_level": {"−1.5 to 0 eV": 0.76, "−0.3 to 0 eV": 0.54, "0 to 0.3 eV": 0.4, "0 to 1.5 eV": 0.41}, "shares_at_the_fermi_level_percent": {"Ni 3d": 49, "Ge 4p": 17, "Hf 5d": 16, "Sc 3d": 15, "Ge 4s": 1, "the rest": 3}, "states_at_the_fermi_level_per_eV_per_atom_of_its_element": {"Sc 3d": 0.86, "Hf 5d": 0.47, "Ni 3d": 0.72, "Ge 4s": 0.011, "Ge 4p": 0.25}}, "structure": {"cell": {"a": 3.889, "b": 6.511, "c": 12.847}, "sites": [["Sc", "2a", 0, 0, 0], ["Hf", "4j", 0.5, 0, 0.372], ["Ni", "8l", 0, 0.2991, 0.3217], ["Ge", "4h", 0, 0.1986, 0.5], ["Ge", "4i", 0, 0, 0.2134]], "relaxed_in": "r²SCAN", "starting_structure": "a calculated one from the Open Quantum Materials Database"}, "ground_state": {"method": "r²SCAN", "program": "our DFT code", "energy_above_hull_meV_per_atom": 0, "magnetic_order": "none"}, "notes_on_the_results": {"notes": ["Within 1.5 eV of the Fermi level the density of states, per eV and atom and averaged over about 0.1 eV, is highest (1.55) at −1.40 eV. Within 1.5 eV of the Fermi level it is lowest (0.26) at +0.75 eV."]}, "run_times": {"this_property": ["Our DFT code, r²SCAN single point with density of states (11 atoms, 10×10×10 k-mesh, 18×18×18 k-mesh for the density of states): 97 s on 16 vCPUs (AMD EPYC)."]}}